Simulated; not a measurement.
{"formula": "La2AgAlTe5", "space_group": "Cmc2_1", "property": "Bader charges", "method": {"name": "r²SCAN+rVV10, with Bader's analysis of the density", "program": "our DFT code", "known_error": "In our tests on over 100 crystals, our DFT code's and VASP's mean charges of an element differed by 0.01 e in the median, and by about 0.3 e at most, in perchlorates, where our DFT code's match a calculation with all the electrons."}, "notes": ["Sites are numbered by element in the order of the structure's list, and are given only where an element's atoms differ by 0.05 e or more.", "A Bader charge is not an oxidation state: in a salt it's usually smaller, and in an alloy it also counts how the atoms share the space.", "Our own script averages the atoms' charges, and gives any maximum of the density on a bond between two like atoms of a non-metal or metalloid to those atoms.", "The values leave out spin–orbit coupling.", "The remaining notes are on the crystal's structure and ground state.", "r²SCAN+rVV10 puts Cu's and Ag's filled d levels too high, so such a compound's gap is typically 0.6 to 1.1 eV too narrow, and can close."], "values": {"mean_charges_e": {"Ag": 0.22, "La": 1.72, "Al": 1.97, "Te": -1.13}, "charges_of_unlike_sites_e": {"Te1": -1.28, "Te2": -0.92, "Te3": -1.14, "Te4": -1.05, "Te5": -1.24}, "mean_basin_volumes_Å3": {"Ag": 20.9, "La": 23.4, "Al": 8.3, "Te": 39.4}}, "structure": {"cell": {"a": 4.345, "b": 19.621, "c": 12.814}, "sites": [["Ag", "4a", 0, 0.2221, 0], ["La", "4a", 0, 0.1191, 0.3404], ["La", "4a", 0, 0.1281, 0.7236], ["Al", "4a", 0, 0.4265, 0.5692], ["Te", "4a", 0, 0.0421, 0.9596], ["Te", "4a", 0, 0.2894, 0.3537], ["Te", "4a", 0, 0.3118, 0.6702], ["Te", "4a", 0, 0.3634, 0.0286], ["Te", "4a", 0, 0.4971, 0.7432]], "relaxed_in": "r²SCAN+rVV10", "starting_structure": "a calculated one from the Alexandria database"}, "ground_state": {"method": "r²SCAN+rVV10", "program": "our DFT code", "energy_above_hull_meV_per_atom": 40, "magnetic_order": "none"}, "run_times": {"this_property": ["Our DFT code, r²SCAN+rVV10 single point with Bader charges (18 atoms, 80 k-points): 31 s on 16 vCPUs (AMD EPYC)."]}}